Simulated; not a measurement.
{"formula": "Co3Ge2", "space_group": "P-6m2", "property": "electric field gradients and quadrupole couplings", "method": {"name": "r²SCAN", "program": "dft", "known_error": "In our tests on 74 crystals, none a known magnet or with a U, 83 quadrupole couplings lay typically 10% from the measured ones, but small ones can be far off, and in four salts with nearly degenerate d orbitals Fe's Mössbauer splittings were mostly 1.6 to 3 times too large."}, "notes": ["The gradients are for atoms at rest. Vzz is the tensor's principal value of largest size. A coupling is the size of eQVzz/h, for the isotope's tabulated quadrupole moment Q (Stone, IAEA, INDC(NDS)-0833, 2021). A site's number counts its element's sites in the structure's order.", "The gradients are those of the magnetic state, whose order, uneven filling of the orbitals or slight distortion can give a site a gradient or an asymmetry that the structure's symmetry forbids. Where it makes a site's atoms differ, the largest is given. An NQR line leaves out the hyperfine field of that order, which would split it.", "The remaining notes are on the crystal's structure and ground state.", "r²SCAN puts the magnetic metals Cr, Fe and Co too low in energy beside many of their compounds, so one that has been made can seem unstable, most of all where that element is among its competing phases.", "A non-collinear magnetic order, of which none was calculated, may be lower.", "r²SCAN can give a metal moments that are too large, or that the real one lacks, and can choose the wrong order."], "caution": "Some of these results are doubtful; see the notes after them.", "structure": {"cell": {"a": 3.919, "c": 4.819}, "sites": [["Co", "1a", 0, 0, 0], ["Co", "2h", "1/3", "2/3", 0.2594], ["Ge", "1b", 0, 0, 0.5], ["Ge", "1e", "2/3", "1/3", 0]], "relaxed_in": "r²SCAN", "starting_structure": "a calculated one from the Alexandria database"}, "values": {"sites": {"Co1": {"Vzz_1e21_V_per_m2": 1.86, "asymmetry": 0.72, "Vzz_axis": "along c (towards a neighbouring Ge)", "isotope": "59Co", "quadrupole_coupling_size_MHz": 18.9, "highest_NQR_line_MHz": 3.82}, "Co2": {"Vzz_1e21_V_per_m2": -1.73, "asymmetry": 0.33, "Vzz_axis": "at right angles to c", "isotope": "59Co", "quadrupole_coupling_size_MHz": 17.6, "highest_NQR_line_MHz": 3.72}, "Ge1": {"Vzz_1e21_V_per_m2": -5.25, "asymmetry": 0.32, "isotope": "73Ge", "quadrupole_coupling_size_MHz": 24.9, "highest_NQR_line_MHz": 4.11}, "Ge2": {"Vzz_1e21_V_per_m2": 20.2, "asymmetry": 0.04, "isotope": "73Ge", "quadrupole_coupling_size_MHz": 95.7, "highest_NQR_line_MHz": 15.9}}}, "ground_state": {"method": "r²SCAN", "program": "dft", "energy_above_hull_meV_per_atom": 104, "magnetic_order": "antiferromagnetic"}, "notes_on_the_results": {"notes": ["By Löwdin's projections, Co1's d orbitals hold 8.06 electrons, and dxy + dx²−y² − (dxz + dyz)/2 − dz² is +0.02, with z along the axis of Vzz; Co2's d orbitals hold 7.82 electrons, and dxy + dx²−y² − (dxz + dyz)/2 − dz² is −0.13, with z along the axis of Vzz. These counts move charge from anions to cations, so they compare only between sites with like neighbours, and to about 0.03 electron. A positive imbalance makes Vzz more positive, but uneven p orbitals, which aren't counted, often outweigh it.", "At Ge1 and Ge2, a coarser mesh of k-points may change the gradient by up to a quarter, or by 0.04 × 10²¹ V/m² where it is small.", "The remaining notes are on the crystal's structure and ground state.", "Another structure of this formula, one from OQMD in space group R-3m, lies 45 meV per atom below the crystal.", "In its magnetic order, a distortion strains the crystal by up to 0.4%, which is averaged out in the structure that is given."]}, "run_times": {"this_property": ["r²SCAN single point with electric field gradients, 2 runs (10 atoms, spin-polarised): 82 s (1,440 k-points) and 2.7 min (3,080 k-points) on 16 vCPUs (AMD EPYC).", "r²SCAN single point (10 atoms, 980 k-points, spin-polarised): 74 s on 16 vCPUs (AMD EPYC).", "Together these used 84 vCPU-minutes."]}}